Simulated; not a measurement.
{"formula": "Bi12GeO20", "space_group": "I23", "property": "relaxed structure and ground state", "method": {"name": "r²SCANh", "program": "dft", "in_general": "The crystal is relaxed with density functional theory in a plane-wave PAW code, using r²SCANh, a hybrid of r²SCAN with a tenth of exact exchange, with spin. DFT starts from a learned potential's guess (PET-MAD or PET-OMat) where that lies near the starting structure, and from the starting structure too where the guess goes far. A few collinear magnetic orders are tried wherever a moment survives, and the relaxation keeps the starting symmetry unless such an order lowers it. All this is at 0 K, for perfectly ordered crystals, without zero-point energy, spin–orbit coupling, a Hubbard U or long-range dispersion forces. Here r²SCAN relaxes each crystal first and searches its magnetic orders. r²SCANh then relaxes it again on a coarser k-mesh, and its energy is corrected to the usual mesh by the change that r²SCAN shows between the two. That leaves an error of about 2 meV per atom in an insulator, and up to 20 in a metal. Where both functionals give a crystal no moments and a gap of over 0.15 eV, and r²SCAN shows that the coarser mesh displaces its structure, that is corrected in the same way.", "caveats": ["Spin–orbit coupling, which is left out, may narrow this gap. In our tests on 266 insulators with bismuth, pooled over methods from PBE and r²SCAN to hybrids and G₀W₀, it took 0.45 eV off the gap in the median, and up to 1.7."]}, "values": {"volume_Å3_per_atom": 15.94, "density_g_per_cm3": 9.16, "formation_energy_eV_per_atom": -1.326, "band_gap_eV": 3.65, "least_direct_gap_eV": 4.0, "magnetic_order": "none"}, "structure": {"cell": {"a": 10.17}, "sites": [["Bi", "24f", 0.0169, 0.1762, 0.6814], ["Ge", "2a", 0, 0, 0], ["O", "8c", 0.1002, 0.1002, 0.1002], ["O", "8c", 0.3055, 0.3055, 0.3055], ["O", "24f", 0.0134, 0.3658, 0.2526]], "relaxed_in": "r²SCANh", "starting_structure": "a measured one from the Crystallography Open Database", "before_relaxation": {"space_group": "I23", "cell": {"a": 10.145}, "sites": [["Bi", "24f", 0.0157, 0.1759, 0.6816], ["Ge", "2a", 0, 0, 0], ["O", "8c", 0.0977, 0.0977, 0.0977], ["O", "8c", 0.3019, 0.3019, 0.3019], ["O", "24f", 0.0145, 0.3655, 0.2477]]}}, "measured": ["Measured at an unlisted temperature: a = 10.145 Å (Abrahams et al., Journal of Chemical Physics 47, 4034, 1967; COD 1534137). The relaxed volume is 0.7% larger. In the measured cell, the relaxed fractional coordinates put every atom within 0.07 Å of its measured place."], "notes_on_the_results": {"notes": ["Relaxed Bi₁₂GeO₂₀: space group I23, 33 atoms in the primitive cell, 15.94 Å³ per atom, 9.16 g/cm³", "Neighbours: Bi has 5 O (3 at 2.07 to 2.21 and 2 at 2.61 to 2.64 Å) [1 more O at 3.11 Å]. Ge has 4 O at 1.76 Å [GeO₄ tetrahedron]. O1 has 1 Ge at 1.76 Å and 3 Bi at 2.64 Å. O2 has 3 Bi at 2.21 Å. O3 has 3 Bi (1 at 2.07, 1 at 2.21 and 1 at 2.61 Å, the nearest two 121° apart). The shortest Bi–Bi distance is 3.60 Å and Bi–Ge 3.71 Å.", "Formation energy: −1.326 eV per atom, from rhombohedral Bi (space group R-3m), Ge (space group Fd-3m) and O₂ molecules.", "Magnetism: no moments.", "r²SCAN had relaxed the crystal to 16.04 Å³ per atom.", "Band gap (r²SCANh): 3.65 eV, indirect, from Γ to H. The least direct gap is 4.00 eV, at a point near k = (0.6, 0, 0). Spin–orbit coupling, which is left out, may narrow this gap. In our tests on 266 insulators with bismuth, pooled over methods from PBE and r²SCAN to hybrids and G₀W₀, it took 0.45 eV off the gap in the median, and up to 1.7. On this structure r²SCAN's gap is 2.99 eV, and its least direct gap is 3.33 eV. Here k is in the reciprocal axes of the conventional cell."]}, "run_times": {"this_calculation": ["r²SCAN single point, 2 runs (33 atoms, 3×3×3 k-mesh): 36 s and 85 s (spin-polarised) on 4 vCPUs.", "r²SCAN single point (33 atoms, 5×5×5 k-mesh): 16 s on 16 vCPUs (Intel Xeon).", "r²SCAN relaxation, 2 runs (33 atoms): 31 s (5×5×5 k-mesh, 2 steps) and 46 s (3×3×3 k-mesh, 7 steps) on 16 vCPUs (Intel Xeon).", "r²SCANh relaxation (33 atoms, 3×3×3 k-mesh, 7 steps): 17 min on 16 vCPUs (AMD EPYC).", "r²SCAN single point with band energies, 2 runs (33 atoms, 3×3×3 k-mesh): 27 s (bands at 25 k-points) and 33 s (bands at 37 k-points) on 16 vCPUs (AMD EPYC).", "r²SCANh single point with band energies (33 atoms, 3×3×3 k-mesh, bands at 2 k-points): 2.1 min on 16 vCPUs (AMD EPYC).", "Together these used 5.8 vCPU-hours."]}}